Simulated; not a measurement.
{"formula": "MgHgSe2", "space_group": "R3m", "property": "vacancy", "of": {"defect": "Se vacancy", "site": ["Se", "3a", 0, 0, 0.876], "charge": 0}, "method": {"name": "r²SCAN+rVV10 supercell, relaxed in a fixed cell", "program": "dft", "known_error": "In 25 pure metals the vacancy's energy was 0.3 eV from the measured one on average and up to 1.1 eV off, and five vacancies other than O's in compounds with a gap were 0.2 to 1.1 eV too low; no alloy or metallic compound was checked, and of magnetic compounds only two oxides, whose O vacancies were 0.3 and 0.9 eV too high."}, "notes": ["It is in a supercell of 64 atoms that repeats every 12.1 Å.", "In the compound the chemical potential of Se is at most its element's, and wherever it is lower, the vacancy costs less by as much.", "Only the neutral defect was calculated, though in a crystal with a gap a charged one may cost less.", "An element's sites are numbered in the order in which the structure lists them.", "The values leave out spin–orbit coupling.", "The remaining notes are on the crystal's structure and ground state.", "Without spin–orbit coupling, a narrow gap in r²SCAN+rVV10 of a compound of Sb, Te, Hg or Tl can be too wide as well as too narrow."], "structure": {"cell": {"a": 4.284, "c": 20.745}, "sites": [["Mg", "3a", 0, 0, 0], ["Hg", "3a", 0, 0, 0.4967], ["Se", "3a", 0, 0, 0.3684], ["Se", "3a", 0, 0, 0.876]], "relaxed_in": "r²SCAN+rVV10", "starting_structure": "a calculated one from the Alexandria database"}, "values": {"formation_energy_with_its_atom_put_in_its_element_eV": 1.8, "the_same_with_no_atom_moved_eV": 2.64, "element_as": "trigonal Se (space group P3_121)", "change_of_net_moment_muB": 0.0}, "ground_state": {"method": "r²SCAN+rVV10", "program": "dft", "energy_above_hull_meV_per_atom": 36, "magnetic_order": "none"}, "notes_on_the_results": {"notes": ["Of the sites that DFT relaxed, the cheapest is Se2. In the unrelaxed cell, electrons or holes crowd the bands, for which our own rough estimate has taken 0.58 eV off. Without such corrections, relaxing gains 1.42 eV.", "Relaxing moves the nearest atoms: 1 Mg by 0.60 Å outwards; 3 Hg by 0.76 Å inwards. The distances that shorten by 0.4 Å or more, to under 3.6 Å, are 3 Hg–Hg from 4.28 to 2.94 Å.", "The crystal's gap in r²SCAN+rVV10 is 0.64 eV, and the vacancy leaves no level deep in it, and no free electrons or holes. Its filled levels lie in the valence band or near it, so any electrons that it frees lie that low, which doesn't rule out a deep donor.", "A learned potential (PET-OMat) gave DFT its first guesses. It also pushed the atoms around this vacancy to look for other minima, and the lowest that it reached in that way led DFT to a higher form. From the undistorted crystal, DFT reached the same energy. Also relaxed: Se2 from a pushed guess, 0.04 eV higher (its largest move is Hg's 0.91 Å and its shortest new contact is Hg–Hg at 2.73 Å); Se1, 0.83 eV higher (its largest move is Hg's 1.53 Å and its shortest new contact is Hg–Mg at 3.28 Å)."]}, "run_times": {"this_property": ["The learned potential PET-OMat, relaxations of a supercell with a vacancy (63 atoms, 2 defect positions): 36 s on 16 vCPUs (Intel Xeon).", "r²SCAN+rVV10 relaxation in a fixed cell, 6 runs (2×2×2 k-mesh): from 40 s (63 atoms, 6 steps) to 79 s (63 atoms, 7 steps) on 16 vCPUs (AMD EPYC), summing to 5.6 min.", "r²SCAN+rVV10 single point, 14 runs (63 atoms): from 23 s (2×2×2 k-mesh) to 87 s (2×2×2 k-mesh, spin-polarised) on 16 vCPUs, summing to 12 min.", "r²SCAN+rVV10 single point, 2 runs (4 atoms): 6 s (128 k-points) and 9 s (432 k-points) on 4 vCPUs (AMD EPYC).", "Together these used 4.8 vCPU-hours.", "Its runs, timed or not, include those on the perfect crystal, but not any shared ones behind its element's energy."]}}